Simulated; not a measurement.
{"formula": "CdSnP2", "space_group": "I-42d", "property": "the elastic constants, and the bulk, shear and Young's moduli, in a hybrid", "method": {"name": "small strains in a hybrid, starting from the crystal as relaxed in HSEsol", "program": "dft", "run_in": "HSEsol", "as_run": ["The DFT code strained the relaxed crystal in HSEsol. Its stresses are corrected for a coarse k-mesh by runs of r²SCAN."], "in_general": "The crystal is strained slightly along each independent direction, in the hybrid that relaxed it and its own magnetic order. Each cell's atoms are relaxed on a coarse k-mesh, and r²SCAN's change of stress on a fine one corrects for that, except in a magnetic or correlated insulator, or where a strain nearly closes r²SCAN's gap. The moduli are Hill's means at 0 K. The DFT code relaxes the crystal and each strained cell's atoms, and gives the stresses. Our own scripts combine them and fit the constants."}, "notes": ["The DFT code strained the relaxed crystal in HSEsol. Its stresses are corrected for a coarse k-mesh by runs of r²SCAN."], "values": {"bulk_modulus_in_GPa": 71, "shear_modulus_in_GPa": 34, "Young's_modulus_in_GPa": 87}, "structure": {"cell": {"a": 5.874, "c": 11.49}, "sites": [["Cd", "4a", 0, 0, 0], ["Sn", "4b", 0, 0, 0.5], ["P", "8d", 0.2573, 0.25, 0.125]], "relaxed_in": "HSEsol", "starting_structure": "a calculated one from the Materials Project"}, "notes_on_the_results": {"notes": ["Elastic constants in GPa (atoms relaxed under strains of about 1%, x along a and y in the plane of a and b): C₁₁ = 100, C₁₂ = 55.6, C₁₃ = 56.8, C₃₃ = 98.7, C₄₄ = 45.7, C₆₆ = 44.7.", "A polycrystal, by Hill's mean: bulk modulus 70.9 GPa, shear modulus 33.8 GPa, Young's modulus 87.4 GPa, Poisson's ratio 0.29.", "Held at the hybrid's lattice and not its own, and with its atoms relaxed, r²SCAN gives a bulk modulus of 74.2 GPa and a shear modulus of 31.5 GPa."]}, "run_times": {"this_calculation": ["r²SCAN relaxation in a fixed cell for the elastic constants (8 atoms, 245 k-points, 3 steps): 35 s on 4 vCPUs (AMD EPYC).", "r²SCAN relaxation in a fixed cell for the elastic constants, 4 runs (8 atoms, 245 k-points): from 20 s (4 steps) to 63 s (5 steps) on 16 vCPUs (AMD EPYC), summing to 2.7 min.", "HSEsol relaxation in a fixed cell for the elastic constants, 4 runs (8 atoms, 75 k-points): from 1.8 min (2 steps) to 4.0 min (3 steps) on 16 vCPUs, summing to 10 min.", "r²SCAN single point for the elastic constants, 8 runs (8 atoms): from 8 s (75 k-points) to 20 s (245 k-points) on 4 vCPUs (AMD EPYC), summing to 1.7 min.", "Together these used 3.6 vCPU-hours."]}}